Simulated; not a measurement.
{"formula": "Ag2GaBSe4", "space_group": "I-4", "property": "elastic stiffness", "method": {"name": "r²SCAN, from the stresses under strains of about 1% with the atoms relaxed, at 0 K", "program": "dft", "known_error": "In our tests of r²SCAN on semiconductors and insulators without moments, the bulk modulus was typically 6% from the measured one (167 crystals), and the shear modulus 4%, mostly too high (57)."}, "notes": ["The constants are the independent ones, in Voigt's notation, with x along a and y in the plane of a and b.", "The first three moduli are a polycrystal's, as Hill's means of Reuss's and Voigt's bounds, and they give the sound speeds and the Debye temperature. The hydrostatic bulk modulus is a single crystal's, in the limit of zero pressure. The minimum conductivity is Cahill's estimate of what vibrations alone would carry in the same solid fully disordered, at high temperature, and isn't the crystal's.", "An elastically stable crystal can still have unstable vibrations.", "The remaining notes are on the crystal's structure and ground state.", "r²SCAN puts Cu's and Ag's filled d levels too high, so such a compound's gap is typically 0.6 to 1.1 eV too narrow, and can close."], "structure": {"cell": {"a": 5.883, "c": 10.154}, "sites": [["Ag", "2a", 0, 0, 0], ["Ag", "2c", 0, 0.5, 0.25], ["Ga", "2b", 0, 0, 0.5], ["B", "2d", 0, 0.5, 0.75], ["Se", "8g", 0.1935, 0.2786, 0.6366]], "relaxed_in": "r²SCAN", "starting_structure": "a calculated one from the Alexandria database"}, "values": {"bulk_modulus_GPa": 65.7, "shear_modulus_GPa": 15.4, "young_modulus_GPa": 42.8, "poisson_ratio": 0.39, "elastically_stable": true, "elastic_constants_GPa": {"C11": 93.5, "C12": 56.4, "C13": 55.7, "C33": 74.1, "C44": 11.0, "C66": 29.5, "C16": 0.9}, "density_g_per_cm3": 5.78, "hydrostatic_bulk_modulus_GPa": 65.1, "bulk_modulus_bounds_GPa": [65.1, 66.3], "shear_modulus_bounds_GPa": [14.3, 16.5], "universal_anisotropy_index": 0.81, "bulk_over_shear_modulus": 4.27, "young_moduli_along_x_y_z_GPa": [47.5, 47.5, 32.7], "linear_compressibilities_along_x_y_z_per_TPa": [3.75, 3.75, 7.85], "longitudinal_sound_speed_km_per_s": 3.86, "transverse_sound_speed_km_per_s": 1.63, "mean_sound_speed_km_per_s": 1.84, "debye_temperature_K": 196, "minimum_lattice_thermal_conductivity_W_per_m_K": 0.51}, "ground_state": {"method": "r²SCAN", "program": "dft", "energy_above_hull_meV_per_atom": 29, "magnetic_order": "none"}, "run_times": {"this_property": ["r²SCAN relaxation in a fixed cell for the elastic constants, 4 runs (8 atoms, 5×5×5 k-mesh): from 10 s (5 steps) to 41 s (6 steps) on 16 vCPUs, summing to 1.7 min.", "r²SCAN relaxation in a fixed cell for the elastic constants (8 atoms, 5×5×5 k-mesh, 3 steps): 11 s on 4 vCPUs (AMD EPYC 9R45).", "Together these used 27 vCPU-minutes."]}}